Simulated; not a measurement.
{"formula": "Mg3MoO6", "space_group": "R3", "property": "surface energy and band edges", "of": {"face": "(2 -1 -1 6)", "terminations": ["O, with MgMoO2 at 0.17 Å beneath it as cut", "Mg2O2, with O at 0.18 Å beneath it as cut"]}, "method": {"name": "r²SCAN on a slab, with HSE06 for the band edges that are marked so", "program": "dft", "known_error": "We haven't tested such a face's values against measurement."}, "notes": ["Those differ slightly, which adds to the error of any difference between the runs, and can by itself fail a check.", "The cut breaks 16.4 Mg–O (1.99 to 2.22 Å) and 3.3 Mo–O (1.86 to 1.99 Å) bonds per nm², for the two new faces together.", "The slab's two sides differ, so its energy and stress are their means, and any pair of numbers is in the order of the terminations.", "The slab is bare and stoichiometric. A learned potential (PET-OMat) chose its cut and starting positions, from which r²SCAN relaxed it, with its middle held. A reconstruction may have been missed.", "The remaining notes are on the crystal's structure and ground state.", "The gap in r²SCAN is typically 20 to 30% too narrow, by our tests."], "caution": "Some of these results are doubtful; see the notes after them.", "structure": {"cell": {"a": 5.125, "c": 13.8}, "sites": [["Mg", "3a", 0, 0, 0], ["Mg", "3a", 0, 0, 0.2163], ["Mg", "3a", 0, 0, 0.505], ["Mo", "3a", 0, 0, 0.7085], ["O", "9b", 0.034, 0.3337, 0.7737], ["O", "9b", 0.0453, 0.6736, 0.2799]], "relaxed_in": "r²SCAN", "starting_structure": "a calculated one from the Alexandria database", "slab": {"atoms": 90, "thickness_A": 15.4, "surface_cell": {"a": 7.5, "b": 8.88, "gamma": 113.3}}}, "values": {"mean_surface_energy_J_per_m2": 1.35, "ionisation_energy_eV": null, "electron_affinity_eV": null, "mean_tensile_surface_stress_averaged_over_directions_N_per_m": 1.0, "outer_atoms_move_out_from_slab_middle_A": [{"O": 0.02}, {"Mg": {"least": -0.2, "greatest": -0.04}, "O": {"least": -0.06, "greatest": 0.07}}]}, "ground_state": {"method": "r²SCAN", "program": "dft", "energy_above_hull_meV_per_atom": 44, "magnetic_order": "none"}, "notes_on_the_results": {"notes": ["Once relaxed, the slab seems to have an electric field inside, which tilts its levels from one face to the other. So its levels are unreliable, and aren't given as values.", "The slab has a gap of at most 0.4 eV, because its faces have states of their own or charge passes between them. Moments or a larger reconstruction could widen the gap and lower the energy."]}, "run_times": {"this_property": ["The learned potential PET-OMat, first guess at the structure, which DFT may not use (10 atoms): 8 s on 4 vCPUs (Intel Xeon).", "The learned potential PET-OMat, screening and relaxations of candidate slabs, 6 runs (at most 128 atoms): from 2.4 min (1 face) to 12 min (14 faces) on 16 vCPUs, summing to 29 min.", "r²SCAN single point, 2 runs (50 atoms, cell with vacuum): 40 s (16 k-points) and 6.9 min (121 k-points) on 4 vCPUs.", "r²SCAN single point, 13 runs: from 7 s (10 atoms, 96 k-points) to 6.0 min (90 atoms, 9 k-points, cell with vacuum) on 4 vCPUs, summing to 19 min.", "r²SCAN single point, 6 runs: from 4 s (90 atoms, 8 k-points, cell with vacuum) to 9 s (90 atoms, 56 k-points, cell with vacuum) on one H100 GPU, summing to 37 s.", "r²SCAN single point, 2 runs (90 atoms, cell with vacuum): 71 s (9 k-points) and 7.2 min (56 k-points) on 16 vCPUs (Intel Xeon).", "r²SCAN relaxation in a fixed cell, 4 runs (cell with vacuum): from 20 s (40 atoms, 9 k-points, 6 steps) to 86 s (90 atoms, 9 k-points, 7 steps) on 16 vCPUs (AMD EPYC), summing to 2.9 min.", "r²SCAN single point, 5 runs (cell with vacuum): from 12 s (60 atoms, 6 k-points) to 66 s (90 atoms, 16 k-points) on 16 vCPUs (AMD EPYC), summing to 2.5 min.", "r²SCAN single point (40 atoms, 6 k-points, cell with vacuum): 27 s on 4 vCPUs (AMD EPYC).", "r²SCAN single point with band energies, 2 runs (cell with vacuum): 54 s (60 atoms, 12 k-points, bands at 29 k-points) and 1.7 min (90 atoms, 16 k-points, bands at 20 k-points) on 16 vCPUs (AMD EPYC).", "r²SCAN single point with band energies (10 atoms, 98 k-points, bands at 1 k-point): 6 s on 4 vCPUs (AMD EPYC).", "HSE06 single point with band energies (10 atoms, 98 k-points, bands at 4 k-points): 24 s on 16 vCPUs (AMD EPYC).", "HSE06 single point, 2 runs (6 k-points, cell with vacuum): 51 s (40 atoms) and 1.7 min (60 atoms) on 16 vCPUs (AMD EPYC).", "r²SCAN single point with band energies (10 atoms, 4×4×4 k-mesh, bands at 1 k-point): 6 s on 4 vCPUs (Intel Xeon 6975P-C).", "Together these used 15 vCPU-hours and 37 s of an H100.", "These runs were for 6 cuts of its faces together."]}}